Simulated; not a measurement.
{"formula": "Y2PdAg3", "space_group": "Pmm2", "property": "relaxed structure and formation energy", "method": {"name": "r²SCAN", "program": "dft", "known_error": "On alloys and other crystals with few anions or none in our tests, it missed measured formation enthalpies by 0.05 eV per atom and volumes by 1.5% on average. Its competing phases and elements may have used any of our builds. Put on one zero, their energies agreed within 0.13 meV per atom in nine of ten, but about one magnetic run in fifty ended in another state."}, "notes": ["A learned potential took the relaxation's first steps, and DFT finished it. No distortion of lower symmetry was looked for, except any that an order of spins or orbitals brings, so the crystal may be unstable against one.", "The hull is built from a list of measured and predicted phases of these elements, in the same method. Most of those were relaxed by a learned potential and then loosely by DFT, which in a few left the potential's cell as it was.", "In our tests the cohesive energies of 22 transition metals missed by 0.4 eV per atom on average, and a compound carries its elements' errors in proportion.", "The states at the Fermi level are averaged over about 0.1 eV.", "A label such as Y1 counts that element's sites, in the structure's order.", "The formation energy is relative to hcp Y (ferromagnetic in r²SCAN, unlike the real metal; the moments lower that metal by about 40 meV per Y atom), fcc Pd (ferromagnetic in r²SCAN, unlike the real metal; the moments lower that metal by about 10 meV per Pd atom) and fcc Ag.", "Our list of phases has no other structure of this formula, so none was compared."], "structure": {"cell": {"a": 3.447, "b": 4.688, "c": 8.015}, "sites": [["Y", "1a", 0, 0, 0], ["Y", "1b", 0, 0.5, 0.4559], ["Pd", "1c", 0.5, 0, 0.3079], ["Ag", "1c", 0.5, 0, 0.6434], ["Ag", "1d", 0.5, 0.5, 0.1383], ["Ag", "1d", 0.5, 0.5, 0.8037]], "relaxed_in": "r²SCAN", "before_relaxation": {"source": "a calculated one from the Alexandria database", "space_group": "Pmm2", "cell": {"a": 3.46, "b": 4.757, "c": 8.054}, "sites": [["Y", "1a", 0, 0, 0], ["Y", "1b", 0, 0.5, 0.457], ["Pd", "1c", 0.5, 0, 0.3065], ["Ag", "1c", 0.5, 0, 0.644], ["Ag", "1d", 0.5, 0.5, 0.1399], ["Ag", "1d", 0.5, 0.5, 0.8034]]}}, "values": {"formation_energy_eV_per_atom": -0.395, "energy_above_hull_meV_per_atom": 86, "cohesive_energy_eV_per_atom": 3.89, "band_gap_eV": 0.0, "states_at_fermi_level_per_eV_per_atom": 0.66, "unenhanced_sommerfeld_coefficient_mJ_per_K2_per_mol_of_atoms": 1.56, "density_g_per_cm3": 7.79, "volume_Å3_per_atom": 21.59, "magnetic_order": "none", "dimensions_of_bonding": 3, "is_polar": true, "nearest_neighbours_Å": {"Ag–Ag": 2.67, "Pd–Ag": 2.69, "Y–Pd": 3.01, "Y–Ag": 3.07}, "neighbours": {"Y1": "2 Pd at 3.01 Å, 10 Ag (4 at 3.11, 4 at 3.31 and 2 at 3.34 Å) and 2 Y at 3.45 Å", "Y2": "8 Ag (2 at 3.07, 4 at 3.27 and 2 at 3.28 Å), 4 Pd at 3.14 Å and 2 Y at 3.45 Å", "Pd": "3 Ag (1 at 2.69 and 2 at 2.71 Å), 6 Y (2 at 3.01 and 4 at 3.14 Å) and 2 Pd at 3.45 Å", "Ag1": "4 Ag (2 at 2.67 and 2 at 3.45 Å), 1 Pd at 2.69 Å and 6 Y (4 at 3.27 and 2 at 3.34 Å)", "Ag2": "3 Ag (1 at 2.68 and 2 at 3.45 Å), 2 Pd at 2.71 Å and 6 Y (2 at 3.07 and 4 at 3.11 Å)", "Ag3": "5 Ag (2 at 2.67, 1 at 2.68 and 2 at 3.45 Å) and 6 Y (2 at 3.28 and 4 at 3.31 Å)"}, "lowest_mixture_of_other_formulas": [{"formula": "Y14Ag51", "space_group": "P-6", "share_of_atoms": 0.471, "formation_energy_eV_per_atom": -0.239, "structure_is_from": "the Materials Project"}, {"formula": "YPd", "space_group": "Cmcm", "share_of_atoms": 0.333, "formation_energy_eV_per_atom": -0.921, "structure_is_from": "the Materials Project"}, {"formula": "YAg2", "space_group": "I4/mmm", "share_of_atoms": 0.196, "formation_energy_eV_per_atom": -0.315, "structure_is_from": "the Materials Project"}], "energy_above_that_mixture_meV_per_atom": 86}, "notes_on_the_results": {"notes": ["No lower state came from starting with parallel or opposed spins."]}, "run_times": {"relaxation_and_ground_state": ["The learned potential PET-MAD, first guess at the structure, which DFT may not use (6 atoms): 14 s on 4 vCPUs (AMD EPYC).", "r²SCAN single point, 11 runs: from 12 s (6 atoms, 252 k-points, light settings) to 41 s (12 atoms, 120 k-points, spin-polarised, light settings) on 4 vCPUs, summing to 4.1 min.", "r²SCAN single point, 2 runs (12 atoms, spin-polarised, light settings): 14 s (144 k-points) and 16 s (126 k-points) on 16 vCPUs (AMD EPYC).", "r²SCAN relaxation (6 atoms, 288 k-points, 5 steps): 28 s on 4 vCPUs (Intel Xeon).", "r²SCAN relaxation (6 atoms, 720 k-points, 5 steps): 16 s on 16 vCPUs (AMD EPYC).", "r²SCAN single point with band energies (6 atoms, 336 k-points, bands at 302 k-points): 9 s on 16 vCPUs (AMD EPYC).", "Together these used 34 vCPU-minutes."]}}